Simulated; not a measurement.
{"formula": "MnSn2Se3", "space_group": "Pnma", "property": "Mössbauer parameters", "of": {"nucleus": "119Sn"}, "method": {"name": "r²SCAN+rVV10", "program": "dft", "known_error": "In our tests its isomer shifts missed 27 measured ones by 0.12 mm/s on average, and its splittings were typically a quarter off, and too large for tin(II)."}, "notes": ["The parameters are for atoms at rest. Velocities are for the γ ray of 23.87 keV. The splitting has the sign of eQVzz, for the excited level's tabulated quadrupole moment Q of −132 mb (Stone, IAEA, INDC(NDS)-0833, 2021). A site's number counts its element's sites in the structure's order.", "The hyperfine field rests on the calculated magnetic order, leaves out its orbital and dipolar parts, and isn't given as a value. At Sb in Pd₂MnSb it was 15% too large (Phys. Rev. C 13, OSTI 7362589).", "The isomer shift is against CaSnO₃ or SnO₂, from the density at the nucleus by a straight line that is fitted to the measured shifts of 27 sites. How well it ranks similar crystals hasn't been tested.", "Spin–orbit coupling is left out, which can move the gradients at and beside Sn. In our tests it moved some heavy elements' by next to nothing, and Bi's in Bi₂Se₃ by over half.", "The gradients are those of the magnetic state, whose order, uneven filling of the orbitals or slight distortion can give a site a gradient or an asymmetry that the structure's symmetry forbids.", "The remaining notes are on the crystal's structure and ground state.", "Without a U, the gap in r²SCAN+rVV10 of a compound with moments on an open d shell can be several times too narrow.", "r²SCAN+rVV10 can choose the wrong magnetic order, or give one to a crystal that really has none."], "structure": {"cell": {"a": 8.817, "b": 4.155, "c": 17.6}, "sites": [["Mn", "4c", 0.1247, 0.25, 0.1307], ["Sn", "4c", 0.0688, 0.25, 0.7378], ["Sn", "4c", 0.1973, 0.25, 0.4584], ["Se", "4c", 0.0268, 0.25, 0.8952], ["Se", "4c", 0.1498, 0.25, 0.2735], ["Se", "4c", 0.3724, 0.25, 0.0614]], "relaxed_in": "r²SCAN+rVV10", "starting_structure": "a calculated one from the Alexandria database"}, "values": {"sites": {"Sn1": {"isomer_shift_mm_per_s": 3.5, "quadrupole_splitting_mm_per_s": 0.58, "Vzz_1e21_V_per_m2": -6.94, "asymmetry": 0.02, "Vzz_axis": "at 40° to its shortest bond (to Se)", "contact_hyperfine_field_T": null}, "Sn2": {"isomer_shift_mm_per_s": 3.76, "quadrupole_splitting_mm_per_s": -0.87, "Vzz_1e21_V_per_m2": 9.99, "asymmetry": 0.56, "Vzz_axis": "at 78° to its shortest bond (to Se)", "contact_hyperfine_field_T": null}}, "mean_isomer_shift_mm_per_s": 3.63}, "ground_state": {"method": "r²SCAN+rVV10", "program": "dft", "energy_above_hull_meV_per_atom": 96, "magnetic_order": "antiferromagnetic"}, "notes_on_the_results": {"notes": ["At Sn1 the calculation gives a contact hyperfine field of size 0.2 T.", "At Sn2 the calculation gives a contact hyperfine field of size 3.9 T.", "By Löwdin's projections, Sn1's valence shell holds 1.87 s and 1.81 p electrons, of which the p orbital along the axis of Vzz holds 0.68 electrons, and the two across it 0.57 each on average; Sn2's valence shell holds 1.91 s and 1.66 p electrons, of which the p orbital along the axis of Vzz holds 0.49 electrons, and the two across it 0.58 each on average. These counts move charge from anions to cations, so they compare only between sites with like neighbours, and to about 0.03 electron. In our tests an imbalance of under 0.2 electron followed the gradient poorly. In a few test crystals an s electron was worth about +3.6 mm/s of shift, and a p electron −0.4."]}, "run_times": {"this_property": ["r²SCAN+rVV10 single point with electric field gradients (48 atoms, 36 k-points, spin-polarised): 3.6 min on 16 vCPUs (Intel Xeon).", "r²SCAN+rVV10 single point (48 atoms, 36 k-points, spin-polarised): 3.9 min on 16 vCPUs (Intel Xeon).", "Together these used 2.0 vCPU-hours."]}}